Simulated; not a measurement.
{"material": "amorphous Lu₂Zr₂O₇ on GaN", "family": "amorphous insulators on GaN and silicon carbide", "design": {"channel": "GaN", "host": "Lu", "guest": "Zr", "share": 0.5, "nitrogen": 0}, "what": "band alignment of amorphous Lu₂Zr₂O₇ on GaN(0001)", "method": "The line-up is the mean of 10 stacks in r²SCAN, and the insulator's edges are the median of 6 vibrating cells in dielectric-dependent PBE0. All were quenched with the learned potential PET-MAD. The channel's edges are HSE06's, with spin–orbit coupling. The code is our DFT code, but for the channel's lattice and spin–orbit shift and the permittivity, which are VASP's. The interfaces are abrupt, with no interlayer. A stack has a gap if r²SCAN gives it over 0.3 eV at its one k-point. The others are averaged in, and the barriers are unsound if they are the majority. The optical permittivity is from r²SCAN in VASP.", "check_against_measurements": {"summary": "Barriers for holes were compared with 18 photoemission values from three groups, mostly of simple oxides on GaN. A change of insulator within one group's values was 0.63 eV off, against 1.03 eV for predicting no change, but among the metal oxides alone it was hardly better than predicting no change. Barriers for electrons failed the same check (1.6 eV off, no better than no change), and oxynitrides, the interface's own dipole and the other properties are unchecked.", "properties": {"barrier for holes": {"bar": "missed, with an error in a change of 0.63 eV, where 0.5 was allowed and predicting no change gives 1.03", "least_change_taken_as_resolved": "0.65 eV"}}, "failed": {"barrier for electrons": "an error in a change of 1.63 eV, against a bar of 0.50 and 1.60 for predicting no change"}}, "known_limit": "Against 12 measured cases on GaN and SiC, ten of this method's conduction edges were within about 0.8 eV, as often high as low. MgO's was about 3 eV too low, and that of an oxide of Al and Ti 1.5 eV too high. So a change in the barrier for electrons between insulators was no better than predicting none.", "caveats": ["By our own rule, a cell is partly crystallised if its cations' strongest Bragg peak is over half a perfect crystal's. Glassy ones have 0.15 to 0.4 of it, and some lie between.", "The hybrid's gaps of these glasses can miss those of real films by about 2 eV either way. Silica's is 9.9 eV against a measured 8.9 (Afanas'ev and Stesmans, 2000), and MgO's barriers on GaN are 2.3 eV for holes and 0.1 for electrons, against a measured 1.2 and 2.8 (Supardan and colleagues, 2019)."], "against_photoemission": "This very pair wasn't compared. In the check's ZrO₂ on GaN, the insulator's conduction edge over the channel's valence edge is 0.32 eV below one group's measured value, and the barrier for holes is 0.75 eV above one group's measured value. This design may miss by another amount.", "percent_of_stacks_with_a_gap": 100.0, "channel_gap_ev": 3.154, "values": {"electron_barrier_ev": 1.554, "hole_barrier_ev": 1.139, "insulator_gap_ev": 5.847, "density_g_cm3": 7.23, "optical_permittivity": 4.061}, "standard_errors_of_sampling": {"electron_barrier_ev": 0.132, "hole_barrier_ev": 0.134, "insulator_gap_ev": 0.085, "density_g_cm3": 0.06, "optical_permittivity": 0.035}, "partly_crystallised_but_counted_with_the_rest": {"stacks": "0 of 10", "cells_of_the_glass": "1 of 6"}, "definitions": "The barrier for holes is the channel's valence edge less the insulator's, and that for electrons is the insulator's conduction edge less the channel's. By our own rule, the glass's valence edge passes over one filled level for every 20 anions, which in oxides usually puts it 0.2 to 0.7 eV under the highest, and with nitrogen can put it further. Its conduction edge passes over up to as many empty levels that are spread over fewer than ten atoms.", "run_times": ["r²SCAN and HSE06 on the channel's crystal in our DFT code (4 atoms): 11 s on 16 vCPUs (Intel Xeon).", "melt, quench and vibrations of the glass with PET-MAD, 6 runs (99 atoms): 1,345 to 3,132 s each on 4 vCPUs (AMD EPYC, Intel Xeon).", "r²SCAN relaxation of the glass in our DFT code, 6 runs (99 atoms): 239 to 642 s each on 16 vCPUs (AMD EPYC, Intel Xeon).", "levels of the glass in our DFT code, once with HSE06 and twice with dielectric-dependent PBE0, 6 runs (99 atoms): 578 to 1,385 s each on 16 vCPUs (AMD EPYC, Intel Xeon).", "melt and quench of the insulator on the channel with PET-MAD, 10 runs (287 atoms): 1,192 to 1,655 s each on 16 vCPUs (AMD EPYC).", "r²SCAN relaxation of the stack in our DFT code, 10 runs (377 atoms): 521 to 1,500 s each on 16 vCPUs (Intel Xeon)."]}